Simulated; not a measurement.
{"formula": "GaOF", "space_group": "P2_1/c", "property": "spin–orbit splittings at the band edges", "method": {"name": "r²SCAN with spin–orbit coupling", "program": "dft", "known_error": "In our tests on 11 semiconductors with no atom heavier than tellurium, r²SCAN's split-off energies were typically 5% under the measured ones (in Carrier and Wei, arXiv:cond-mat/0403409), while its gaps are usually too narrow, and its spin splittings have had only one test against measurement (Sakano et al., arXiv:1205.3005)."}, "notes": ["The bands, and so the gap, were made self-consistent with spin–orbit coupling, with no atom moved.", "The crystal has an inversion, which with time reversal keeps every level twofold, so no band's spins are split.", "Coordinates of k are in the reciprocal axes of the conventional cell.", "The remaining notes are on the crystal's structure and ground state.", "The gap in r²SCAN is typically 20 to 30% too narrow, by our tests."], "caution": "The crystal's structure or ground state is in some doubt; see the notes after the results.", "values": {"r²SCAN_gap_without_the_coupling_eV": 3.73, "r²SCAN_gap_with_the_coupling_eV": 3.73, "valence_top_at": "near k = (0.5, 0.13, 0)", "conduction_bottom_at": "Γ", "valence_spin_splitting_meV": 0, "valence_spin_splitting_coefficient_α_eV_Å": 0, "conduction_spin_splitting_meV": 0, "conduction_spin_splitting_coefficient_α_eV_Å": 0}, "structure": {"cell": {"a": 4.939, "b": 4.736, "c": 6.159, "beta": 101.65}, "sites": [["Ga", "4e", 0.2074, 0.0952, 0.1847], ["O", "4e", 0.0862, 0.182, 0.8866], ["F", "4e", 0.4516, 0.8151, 0.3196]], "relaxed_in": "r²SCAN", "starting_structure": "a calculated one from the Open Quantum Materials Database"}, "ground_state": {"method": "r²SCAN", "program": "dft", "energy_above_hull_meV_per_atom": 40, "magnetic_order": "none"}, "notes_on_the_results": {"notes": ["Without the coupling, neither edge is a threefold level that lies clear of the other bands, so no split-off energy is given.", "The remaining notes are on the crystal's structure and ground state.", "The crystal's relaxation moved far from the starting structure.", "Another structure of this formula, one from OQMD in space group P4_12_12, lies 26 meV per atom below the crystal."]}, "run_times": {"this_property": ["r²SCAN+SOC single point with band energies (12 atoms, 60 k-points, with a search for the band edges over many further k-points): 9 s on 16 vCPUs (Intel Xeon)."]}}